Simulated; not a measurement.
{"formula": "Y2Ni7", "space_group": "P6_3/mmc", "property": "Bader charges", "method": {"name": "r²SCAN, with Bader's analysis of the density", "program": "our DFT code", "known_error": "In our tests on over 100 crystals, our DFT code's and VASP's mean charges of an element differed by 0.01 e in the median, and by about 0.3 e at most, in perchlorates, where our DFT code's match a calculation with all the electrons."}, "notes": ["Sites are numbered by element in the order of the structure's list, and are given only where an element's atoms differ by 0.05 e or more.", "A Bader charge is not an oxidation state: in a salt it's usually smaller, and in an alloy it also counts how the atoms share the space.", "Our own script averages the atoms' charges, and gives any maximum of the density on a bond between two like atoms of a non-metal or metalloid to those atoms.", "Electrons between the atoms, as in an electride, count as an atom's unless the density has a maximum there."], "caution": "The crystal's structure or ground state is in some doubt; see the notes after the results.", "values": {"mean_charges_e": {"Y": 1.62, "Ni": -0.46}, "charges_of_unlike_sites_e": {"Y1": 1.53, "Y2": 1.71, "Ni1": -0.69, "Ni2": -0.35, "Ni3": -0.36, "Ni4": -0.38, "Ni5": -0.54}, "mean_basin_volumes_Å3": {"Y": 14.2, "Ni": 13.7}}, "structure": {"cell": {"a": 4.897, "c": 23.954}, "sites": [["Y", "4f", "1/3", "2/3", 0.0296], ["Y", "4f", "1/3", "2/3", 0.1743], ["Ni", "2a", 0, 0, 0], ["Ni", "4e", 0, 0, 0.1678], ["Ni", "4f", "1/3", "2/3", 0.6676], ["Ni", "6h", 0.8333, 0.6666, 0.25], ["Ni", "12k", 0.1669, 0.3338, 0.5863]], "relaxed_in": "r²SCAN", "starting_structure": "a calculated one from the Materials Project"}, "ground_state": {"method": "r²SCAN", "program": "our DFT code", "energy_above_hull_meV_per_atom": 0, "magnetic_order": "ferromagnetic", "kind_of_order_is_decided_in_this_method": false}, "notes_on_the_results": {"notes": ["The remaining notes are on the crystal's structure and ground state.", "The magnetic order is undecided, since the lowest states are too close to rank with confidence. DFT often gives a metal weak moments that the real one lacks, so this one's may not be real."]}, "run_times": {"this_property": ["Our DFT code, r²SCAN single point with Bader charges (36 atoms, 400 k-points, spin-polarised): 3.6 min on 16 vCPUs (AMD EPYC)."]}}